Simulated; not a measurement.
{"formula": "K2TiP2", "space_group": "Ibam", "property": "relaxed structure and formation energy", "method": {"name": "r²SCAN+rVV10", "program": "dft"}, "notes": ["A learned potential took the relaxation's first steps, and DFT finished it. No distortion of lower symmetry was looked for, except any that an order of spins or orbitals brings, so the crystal may be unstable against one.", "The hull is built from a list of measured and predicted phases of these elements, in the same method. Most of those were relaxed by a learned potential and then loosely by DFT, which in a few left the potential's cell as it was.", "In our tests the cohesive energies of 22 transition metals missed by 0.4 eV per atom on average, and a compound carries its elements' errors in proportion.", "Our list of phases has no other structure of this formula, so none was compared."], "caution": "Some of these results are doubtful; see the notes after them.", "structure": {"cell": {"a": 7.025, "b": 12.925, "c": 6.33}, "sites": [["K", "8j", 0.1466, 0.3479, 0], ["Ti", "4a", 0, 0, 0.25], ["P", "8j", 0.1807, 0.0969, 0]], "relaxed_in": "r²SCAN+rVV10", "before_relaxation": {"source": "a calculated one from the Alexandria database", "space_group": "Ibam", "cell": {"a": 7.121, "b": 13.055, "c": 6.381}, "sites": [["K", "8j", 0.1483, 0.348, 0], ["Ti", "4a", 0, 0, 0.25], ["P", "8j", 0.1791, 0.0961, 0]]}}, "values": {"formation_energy_eV_per_atom": -0.817, "energy_above_hull_meV_per_atom": 3, "cohesive_energy_eV_per_atom": 3.59, "band_gap_eV": 0.66, "gap_is_direct": true, "least_direct_gap_eV": 0.66, "density_g_per_cm3": 2.17, "volume_Å3_per_atom": 28.74, "magnetic_order": "none", "dimensions_of_bonding": 3, "is_polar": false, "nearest_neighbours_Å": {"Ti–P": 2.38, "K–P": 3.25}, "neighbours": {"K": "6 P at 3.25 to 3.82 Å, 2 Ti at 3.54 Å and 2 K at 3.78 Å", "Ti": "4 P at 2.38 Å and 2 Ti at 3.17 Å [TiP₄ tetrahedron, angles 97 to 117°]", "P": "2 Ti at 2.38 Å (83° apart) and 6 K at 3.25 to 3.82 Å"}, "lowest_mixture_of_other_formulas": [{"formula": "K8TiP4", "space_group": "Fd-3m", "share_of_atoms": 0.459, "formation_energy_eV_per_atom": -0.576, "structure_is_by_analogy": true}, {"formula": "TiP", "space_group": "P6_3/mmc", "share_of_atoms": 0.329, "formation_energy_eV_per_atom": -1.333, "structure_is_from": "the Materials Project"}, {"formula": "K5P4", "space_group": "C2/m", "share_of_atoms": 0.212, "formation_energy_eV_per_atom": -0.547, "structure_is_by_analogy": true}], "energy_above_that_mixture_meV_per_atom": 3}, "notes_on_the_results": {"notes": ["With a gap as narrow as this crystal's, r²SCAN+rVV10 can put the wrong valley lowest, as it does in Ge.", "Through its 4 P, Ti shares edges with 2 Ti. That count leaves out K.", "The formation energy is relative to bcc K, ω-Ti (lower in r²SCAN+rVV10 than its usual form) and black P (measured enthalpies usually start from red P or else from white P, which lies higher).", "The relaxed crystal is itself among the listed phases, one from Alexandria.", "No moments survive from a start with parallel spins.", "The band gap is direct, at the zone-boundary point k = (0, 1, 0). Here k is in the reciprocal axes of the conventional cell.", "At its size, the gap in r²SCAN+rVV10 is typically 20 to 40% too narrow, by our tests, and can be under half the real one."], "on_the_method": {"known_error": "On compounds with a large volume per atom in our tests, it missed measured formation enthalpies by 0.06 eV per atom and volumes by 1.7% on average. Its competing phases and elements may have used any of our builds. Put on one zero, their energies agreed within 0.13 meV per atom in nine of ten, but about one magnetic run in fifty ended in another state."}}, "run_times": {"relaxation_and_ground_state": ["The learned potential PET-MAD, first guess at the structure, which DFT may not use (10 atoms): 9 s on 4 vCPUs (AMD EPYC).", "r²SCAN+rVV10 single point, 2 runs (10 atoms): 12 s (32 k-points, spin-polarised) and 12 s (128 k-points) on 4 vCPUs (Intel Xeon).", "r²SCAN+rVV10 relaxation (10 atoms, 72 k-points, 5 steps): 11 s on 16 vCPUs (Intel Xeon).", "r²SCAN+rVV10 single point with band energies (10 atoms, 75 k-points, bands at 96 k-points): 8 s on 16 vCPUs (AMD EPYC).", "r²SCAN+rVV10 single point with band energies (10 atoms, 75 k-points, bands at 11 k-points): 9 s on 4 vCPUs (AMD EPYC).", "Together these used 7.9 vCPU-minutes."]}}